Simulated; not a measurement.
{"formula": "Y2Cu2Si3", "space_group": "Cmcm", "property": "optical response and colour of a metal", "method": {"name": "r²SCAN", "program": "dft", "known_error": "In our tests on 21 metals, its reflectance near 633 nm missed the measured one by 4 percentage points in the median, but by 19 to 28 in copper, TiN and AuAl₂, and in an earlier test by 38 in VN."}, "notes": ["The spectrum is that of independent particles, without local fields or spin–orbit coupling. The free electrons' damping isn't calculated, but taken as 0.1 eV. The transitions between bands are smeared by 0.1 eV, and their lifetimes, which would smooth peaks and dips, are left out.", "A reflectance is a flat surface's at normal incidence, and the colour is that of its mirror reflection in daylight. They and ε are means over polarisations. The film is free-standing and has that mean ε, and the sunlight is AM1.5G. The sphere is far smaller than the wavelength, and a value for a range is a mean over photon energy.", "r²SCAN puts the filled d bands of Cu too high, so any transitions from them begin too low, in a true metal by some tenths of an eV.", "The lowest plasmon is taken as the first energy at which ε₁ rises through zero with an ε₂ under 2, or under 5 if that zero is sharp. The strongest peak of energy loss can lie far higher. Over 8 eV ε₁ often grazes zero, so the plasmon can be many eV wide, and another zero could have counted. Its energy hasn't been tested against measurement."], "structure": {"cell": {"a": 4.172, "b": 17.525, "c": 6.571}, "sites": [["Y", "4c", 0, 0.0513, 0.25], ["Y", "4c", 0, 0.842, 0.25], ["Cu", "8f", 0, 0.3114, 0.5613], ["Si", "4c", 0, 0.2224, 0.25], ["Si", "8f", 0, 0.4384, 0.0693]], "relaxed_in": "r²SCAN", "starting_structure": "a calculated one from the Alexandria database"}, "values": {"unscreened_plasma_energy_of_free_electrons_eV": 2.83, "least_unscreened_plasma_energy_over_polarisations_eV": 1.86, "polarisation_of_plasmon_and_onset": "along a", "lowest_plasmon_eV": 15.87, "interband_onset_eV": null, "reflectance_percent": {"450 nm": 51, "550 nm": 51, "633 nm": 49, "650 nm": 50}, "permittivity_at_633_nm": {"ε1": 6.9, "ε2": 20}, "interband_ε2": {"0.5 eV": 27, "0.75 eV": 28, "1 eV": 22, "1.25 eV": 21, "1.5 eV": 23, "2 eV": 20, "3 eV": 14, "5 eV": 9.4}, "colour_CIELAB": {"L*": 76, "a*": -1, "b*": 0, "C*": 1}, "sunlight_absorbed_by_an_opaque_piece_percent": 48, "daylight_through_a_10_nm_film_percent": 21, "width_of_hyperbolic_range_eV": 0.0, "absorption_of_a_small_sphere_in_water_um2_per_um3": {"400 to 700 nm": 12, "700 to 1350 nm": 4.8}, "mean_interband_ε2_from_800_to_2500_nm": 24}, "ground_state": {"method": "r²SCAN", "program": "dft", "energy_above_hull_meV_per_atom": 41, "magnetic_order": "none"}, "notes_on_the_results": {"notes": ["The free electrons' plasma energy is 2.83 eV (3.3 along a, 1.9 along b and 3.1 along c). The plasmon is given for light polarised along a, where the crystal conducts best. That polarisation's ε₁ first rises through zero at 1.11 eV, but with an ε₂ of 19 that is too damped to count as a plasmon. The lowest zero that is sharp, or has little loss, is the plasmon at 15.87 eV.", "For light polarised along a, the ε₂ of the transitions between bands is already over 1 at 0.3 eV, the lowest energy that is looked at, so no onset is given. A clear window, in which it stays under 1 just above the plasmon, is looked for only where the plasmon lies under 5 eV.", "At 633 nm, depending on the polarisation, it reflects 48% along a, 50% along b and 51% along c, a contrast of 3 points.", "The absorption of a small sphere of it in water has no strong, clear peak between 0.5 and 5 eV, but rises to 56 μm² per μm³ by 5 eV. The sphere's plasmon needs ε₁ near −3.5 and a small ε₂.", "From 2.66 eV to 3.78 eV, ε₁ is negative for one polarisation and positive for another, and that is the widest of several such stretches. But to count as hyperbolic it has to be larger in size than ε₂ in both, and no such range is 0.05 eV wide. Within that stretch it comes nearest at 2.88 eV, where ε is 4.7 + 13i along a, −4.0 + 19i along b and −1.4 + 16i along c."]}, "run_times": {"this_property": ["r²SCAN single point with independent-particle optics (14 atoms, 288 k-points, 166 bands, k·p interpolation between the k-points): 2.8 min on 4 vCPUs (AMD EPYC)."]}}